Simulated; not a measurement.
{"fragment": "SiH2CH3", "formula": "SiCH5", "covered_by": "CH2CHCH2*, 7 in the cell, or 4.4 a nm²", "face": "MnP-type RhSi(011)", "about": "Part of a network of reactions for the thermal atomic layer deposition of RhSi on itself. The slab was cut from the crystal at rev-vdW-DF2's lattice (a = 5.570, b = 3.107, c = 6.393 Å), and is 7.0 Å thick, with its lowest 50% of atoms held and Si outermost. In rev-vdW-DF2 it had the lowest surface energy of 38 endings of 9 low-index faces that aren't polar, each in its smallest cell, at chemical potentials midway between those of the film's equilibria with its two neighbouring solids. In rev-vdW-DF2's tests of this slab with Cl, CO and an adatom, a finer k-mesh than the energies' moved an energy of adsorption by up to 0.02 eV (1.2%), and more held layers by 0.05 eV (3.8%), where the percentages are of those energies' mean size. The film is taken to be this form of the crystal, though it may grow in another, or be amorphous.", "method": "Plane-wave PAW DFT in our DFT code. rev-vdW-DF2 made the structures and vibrations, from starts that learned potentials proposed, and r²SCAN+rVV10, optB88-vdW and RPBE are single points on those structures. optB88-vdW is close kin to rev-vdW-DF2, so their agreement shows little. RPBE has no dispersion, so it binds large fragments too weakly, to the slab and to each other. A star marks what is adsorbed. Energies are electronic, with no zero-point energy unless they say so. PET-MAD ran with D3 dispersion. The slab is Rh48Si48, with its lowest 48 atoms held, in a cell of 1.58 nm² by 25 Å, with a dipole correction. Its k-mesh is 2×2 shifted for structures and 2×2 shifted for energies, which are extrapolated from a Gaussian smearing of 0.2 eV. Each energy had a search for lower electronic states. rev-vdW-DF2's also tested for a magnet, and the other methods have spin only where it found one. In a bond or a structure the slab's atoms are marked (s) and the layer's (l), and z is from the slab's highest atom under the layer alone. Atoms count as bonded within 1.22 times the sum of their covalent radii plus 0.1 Å, and hollows of different stacking aren't told apart. Wavenumbers are with the slab held still, so by the reduced mass the stretch of a bond to one of its atoms is too low, by up to about half where that atom is much the lighter. The layer is held still too, so the stretch of a heavy atom's bond to one of its light atoms can be several times too low. The layer's copies are spectators, and whatever the equation names is added to them. Every structure has that same count, which stay whole on the slab but are arranged anew, and its energy is taken against the layer alone, as its own search arranged it, which needn't be the lowest way. What is added can squeeze the spectators into the rest of a small cell, which can cost more than on a wide face at this coverage. Only a metal atom that is added, bare or in a complex, may bond to spectators, and not if one of its ligands is their like. Any other bond to one counts as another species, and so as another step. Whether such a layer would form, or last at a process's temperature, isn't tested here.", "the_layer_alone_in_rev-vdW-DF2": {"copies_by_their_bonds": {"C to 1 Si": 4, "C to 1 Rh (×2); C to 1 Si": 2, "C to 1 Rh; C to 1 Si (×2)": 1}}, "known_errors": ["Against 9 binding energies of H, O and small molecules on Ru, Rh and Ir, derived from measurements, the mean absolute error was 0.33 eV (29% of the mean size) in rev-vdW-DF2, 0.49 (43%) in r²SCAN+rVV10, 0.33 (29%) in optB88-vdW and 0.29 (25%) in RPBE. In rev-vdW-DF2, all of them were too strong. RPBE's error is mostly that of NH₃ and two alkanes, which it binds too weakly or not at all. In rev-vdW-DF2, 7 differences between them of over 0.2 eV (0.61 on average) were 25% off, and 100% had the right sign. So rev-vdW-DF2 missed our pass mark (0.2 eV and 25%, with differences under 50% off and 85% right in sign). Trends between faces are barely tested. No measured case had a halogen, a precursor or a large ligand, or was on Mo or a compound.", "That check is of clean faces. Among spectators only two values were checked, water's binding among O on Ru and CO's barrier to burning among O on Rh (with 0.44 of a layer, against the measured 0.5), and the mean absolute error was 0.18 eV (20% of the mean size) in rev-vdW-DF2, 0.33 (37%) in r²SCAN+rVV10, 0.18 (21%) in optB88-vdW and 0.27 (30%) in RPBE. These are too few for a pass.", "A lower arrangement may exist. A fragment that is no step's reactant has seldom had such a start.", "Of 161 random states and tops on covered faces, a search twice as long from another seed found one lower by over 0.1 eV for 29 (18%), by 1.12 eV at most, and only a higher one for 25. It found one for 1 of the 2 that had none.", "In 14 random cases with no spin in the narrower cells, VASP's r²SCAN+rVV10 gave the saddles' heights over their two ends within 0.008 eV of this program's on average (1.0% of their mean size), and 0.04 eV at worst."], "search": "The learned potential PET-MAD relaxed 64 starts, and then 32 changes to the lowest. Some were set aside, as it bonded to a spectator (9 starts); it broke up (3 starts); a spectator broke up (1 start). Another learned potential relaxed the lowest again. DFT relaxed 5 of the proposed structures.", "reaction": "CH4(g) + SiH4(g) → SiH2CH3* + 1.5 H2(g)", "its_energy_eV": {"covered": {"rev-vdW-DF2": -0.11, "r²SCAN+rVV10": -0.23, "optB88-vdW": -0.04, "RPBE": 1.16, "range": "1.39 eV, 361% of their mean size (0.19 eV without RPBE)", "signs": "differ, but only by RPBE's"}, "clean": {"rev-vdW-DF2": -1.03, "r²SCAN+rVV10": -1.14, "optB88-vdW": -0.93, "RPBE": -0.24}}, "rise_from_the_clean_face_eV": {"rev-vdW-DF2": 0.91, "r²SCAN+rVV10": 0.91, "optB88-vdW": 0.89, "RPBE": 1.4, "range": "0.51 eV, 50% of their mean size (0.02 eV without RPBE)", "signs": "agree"}, "in_rev-vdW-DF2": {"bonded": "Si to 2 Rh; H to 1 Rh", "bonded_on_the_clean_face": "Si to 2 Rh; H to 1 Rh", "bonds_to_the_slab_Å": {"Si5–Rh(s)": [2.35, 2.47], "H6–Rh(s)": [1.71]}, "own_bonds_Å": {"C1–H2": 1.1, "C1–H3": 1.1, "C1–H4": 1.1, "C1–Si5": 1.89, "Si5–H6": 1.76, "Si5–H7": 1.5}, "bader_charge_e": 0.29, "bader_charges_e": {"C1": -0.73, "H2": 0.02, "H3": 0.0, "H4": 0.02, "Si5": 2.0, "H6": -0.38, "H7": -0.65}, "work_function_eV": {"the_layer_alone": 4.34, "with_it": 4.27}, "wavenumbers_cm-1": "132 143 196 220 255 298 503 524 677 690 747 918 986 1224 1384 1388 1576 2142 2910 2989 3027", "to_the_nearest_spectators_Å": ["H7–H(l) 1.76", "H3–H(l) 2.26", "H6–H(l) 2.51"], "structure_Å": "C1 0.00 0.00 1.96; H2 -0.56 0.28 2.86; H3 1.00 -0.34 2.28; H4 0.14 0.90 1.34; Si5 -0.78 -1.49 1.10; H6 -2.54 -1.57 1.08; H7 -0.87 -2.39 2.28; Rh(s) 0.08 -2.27 -0.94; Rh(s) -2.56 -1.21 -0.60; H(l) -0.58 -4.11 2.56; H(l) 3.12 0.42 2.21; H(l) -4.60 -1.86 2.49"}, "run_times": ["a search for a fragment's layers with the learned potential PET-MAD (208 atoms): 9,397 s on 16 vCPUs (AMD EPYC).", "anneals by molecular dynamics, and relaxations with a learned potential, and not DFT (152 atoms): 125 s on one shared H100.", "relaxations with a learned potential, and not DFT, 2 runs (152 to 159 atoms): 3 to 4 s each on one shared H100.", "rev-vdW-DF2 relaxation of a slab in our DFT code, 10 runs (152 to 159 atoms): 181 to 865 s each on 16 vCPUs (AMD EPYC, Intel Xeon).", "rev-vdW-DF2 single point on a slab in our DFT code, with a search for lower electronic states, 3 runs (152 to 159 atoms): 43 to 357 s each on 16 vCPUs (AMD EPYC).", "a search for a fragment's poses with the learned potential PET-MAD (103 atoms): 192 s on 16 vCPUs (AMD EPYC).", "a search for a fragment's poses among spectators with the learned potential PET-MAD (159 atoms): 1,469 s on 16 vCPUs (Intel Xeon).", "r²SCAN+rVV10 single point on a slab in our DFT code, with a search for lower electronic states, 2 runs (152 to 159 atoms): 252 to 299 s each on 16 vCPUs (AMD EPYC, Intel Xeon).", "optB88-vdW single point on a slab in our DFT code, with a search for lower electronic states, 2 runs (152 to 159 atoms): 68 to 169 s each on 16 vCPUs (AMD EPYC, Intel Xeon).", "RPBE single point on a slab in our DFT code, with a search for lower electronic states, 2 runs (152 to 159 atoms): 34 to 49 s each on 16 vCPUs (AMD EPYC).", "rev-vdW-DF2 force constants of an adsorbate by finite differences in our DFT code, 2 runs (159 atoms): 580 to 724 s each on 16 vCPUs (Intel Xeon)."]}